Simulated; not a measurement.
{"formula": "MgInAlTe4", "space_group": "I-4", "property": "point defect", "of": {"defect": "N on Te's site"}, "method": {"name": "HSE06 supercell at one k-point, with the atoms held where r²SCAN+rVV10 left them after a search in PBEsol, and corrected for its size", "program": "VASP 6.6.1, with our DFT code for the band gap and the permittivities, and pydefect 0.10.1 for the correction", "known_error": "Only two deep acceptors' levels were checked, which were 0.06 and 0.13 eV deeper than measured; it binds localised holes less deeply than our study in r²SCAN, by up to 2 eV in the widest gaps."}, "notes": ["Charges from +3 to −1 were calculated, in a supercell of 56 atoms whose images lie 12.4 Å apart. There, at one mean-value k-point, away from Γ, VASP relaxed 16 defect structures with PBEsol, and then, with r²SCAN+rVV10, the best at each charge that the defect held. A relaxation stops, often at its first step in the second functional, once it is predicted to gain under 4 meV more in the first or 8 meV in the second, and that gain is counted. One that runs out of steps may have up to 50 meV left. The size correction (after Kumagai and Oba) uses a static permittivity of 9.2 to 10.1 by axis.", "Only the nearest neighbours are listed, so longer bonds may be left out.", "The remaining notes are on the crystal's structure and ground state.", "The gap in r²SCAN+rVV10 is typically 20 to 30% too narrow, by our tests.", "With spin–orbit coupling a gap in r²SCAN+rVV10 is usually too narrow, so it needn't be nearer the real one than the gap without."], "values": {"host_band_gap_eV": 2.18, "stable_charges": [0, -1], "further_charges_may_be_stable": true, "transition_levels": [{"charges": "0/-1", "above_valence_band_eV": 0.33, "below_conduction_band_eV": 1.85}]}, "structure": {"cell": {"a": 6.198, "c": 12.212}, "sites": [["Mg", "2a", 0, 0, 0], ["In", "2c", 0, 0.5, 0.25], ["Al", "2b", 0, 0, 0.5], ["Te", "8g", 0.2144, 0.2608, 0.6303]], "relaxed_in": "r²SCAN+rVV10", "starting_structure": "a calculated one, made by putting other elements into a structure from the Materials Project or the Crystallography Open Database and relaxing it with the learned potential PET-OMat"}, "ground_state": {"method": "r²SCAN+rVV10", "program": "our DFT code", "energy_above_hull_meV_per_atom": 0, "magnetic_order": "none"}, "notes_on_the_results": {"notes": ["VASP then ran HSE06 on two of the defect's structures and on the perfect cell, with the atoms held. Those are the states that were stable in r²SCAN or might become so, and the hybrid hasn't tested any other charge. The valence-band top is the perfect cell's highest level, moved by r²SCAN's step from its k-point to the true top, and the gap of 2.2 eV is HSE06's by our DFT code. These values leave out spin–orbit coupling, which narrows the ground state's gap by 0.24 eV.", "As the Fermi level rises through the gap, the defect's charge goes from 0 to −1. (0/−1) lies 0.33 eV above the valence-band top and 1.85 eV below the conduction-band bottom. No positive state was found to be stable in the gap (but no starting structure put a second hole into the first one's distortion).", "Counting from the valence-band top, the study from r²SCAN+rVV10's energies, in the same gap, has (0/−1) at 0.41 eV. That study's energy at a charge of 0 isn't plain r²SCAN's, whose self-interaction tends to spread a carrier. The trapped hole's energy is taken from its orbital, as calculated in the same structure without that carrier.", "At a charge of −1, it has 1 Al at 1.80 Å, 1 Mg at 2.00 Å and 1 In at 2.11 Å, where Te had 1 Al at 2.63 Å, 1 Mg at 2.80 Å and 1 In at 2.81 Å, and lies 0.8 Å off the site. At a charge of 0, with one unpaired electron and 71% of the atoms' spin on one N, it has 1 Al at 1.86 Å, 1 Mg at 2.08 Å and 1 In at 2.16 Å, where Te had 1 Al at 2.63 Å, 1 Mg at 2.80 Å and 1 In at 2.81 Å, and lies 0.9 Å off the site.", "With self-interaction taken out, the study in r²SCAN traps a hole 0.41 eV from the valence-band top, at a charge of 0. Methods can differ by half an eV or more on such a carrier, even on one structure."]}, "run_times": {"this_property": ["Our DFT code, r²SCAN single point, 2 runs (7 atoms): 9 s (36 k-points) and 17 s (200 k-points) on 4 vCPUs (AMD EPYC).", "Our DFT code, r²SCAN single point with band energies, 2 runs (7 atoms, 36 k-points): 12 s (bands at 27 k-points) and 20 s (bands at 62 k-points) on 4 vCPUs (AMD EPYC).", "Our DFT code, HSE06 single point with band energies (7 atoms, 4×4×4 k-mesh, bands at 2 k-points): 43 s on 16 vCPUs (AMD EPYC).", "Our DFT code, r²SCAN single point with band energies (7 atoms, 75 k-points, bands at 4 k-points): 11 s on 4 vCPUs (Intel Xeon 6975P-C).", "Our DFT code, r²SCAN DFPT Γ-point phonons, permittivity and Born charges with their ground state (7 atoms, 75 k-points, 7×7×7 k-mesh for the density and further k-points of its own for the field's response): 2.9 min on 4 vCPUs (AMD EPYC).", "pydefect, finite-size charge corrections, 24 runs: 2 to 5 s each on 4 vCPUs, summing to 68 s.", "Its runs, timed or not, include those on the perfect crystal, and the semilocal search for the defect's structures."]}}